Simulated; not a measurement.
{"formula": "Na2VCl4", "space_group": "Cmmm", "property": "band gap", "method": {"name": "HSE06, without phonons or spin–orbit coupling", "program": "dft", "known_error": "In our tests on 44 magnetic insulators of 3d metals, HSE06 missed the measured gap, mostly an edge of absorption, by 0.7 eV on average, and was usually too wide."}, "notes": ["Whether the gap is direct is judged in the zone of the magnetic cell, which is twice as large as the crystal's primitive cell and folds its bands.", "Excitations within a partly filled d shell can absorb light far below this gap.", "The remaining notes are on the crystal's structure and ground state.", "r²SCAN+U can choose the wrong magnetic order, or give one to a crystal that really has none."], "caution": "The crystal's structure or ground state is in some doubt; see the notes after the results.", "structure": {"cell": {"a": 8.023, "b": 11.089, "c": 3.761}, "sites": [["Na", "4e", 0.25, 0.25, 0], ["V", "2c", 0.5, 0, 0.5], ["Cl", "4g", 0.2873, 0, 0], ["Cl", "4j", 0, 0.2733, 0.5]], "relaxed_in": "r²SCAN+U (U = 1 eV on V)", "starting_structure": "a calculated one, made by putting other elements into a structure from the Materials Project or the Crystallography Open Database and relaxing it with the learned potential PET-OMat"}, "values": {"band_gap_eV": 4.46, "gap_type": "indirect", "least_direct_gap_eV": 4.5, "sizes_of_the_largest_moments_within_atomic_spheres_μB": {"V": 2.52}}, "ground_state": {"method": "r²SCAN+U", "program": "dft", "energy_above_hull_meV_per_atom": 2, "band_gap_eV": 3.39, "magnetic_order": "antiferromagnetic", "kind_of_order_is_decided_in_this_method": false}, "notes_on_the_results": {"notes": ["The remaining notes are on the crystal's structure and ground state.", "The magnetic order is undecided, since the lowest states are too close to rank with confidence.", "The gap depends on the order: in r²SCAN+U and on the same k-points, another state, with a net moment of 3.0 μB per formula unit, has a gap that is 0.28 eV narrower."]}, "run_times": {"this_property": ["HSE06 single point with band energies (14 atoms, 3×3×3 k-mesh, bands at 9 k-points, spin-polarised): 15 s on 16 vCPUs (AMD EPYC)."]}}